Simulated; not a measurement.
{"formula": "LaSAt", "space_group": "R-3m", "property": "refractive index and optical absorption", "method": {"name": "r²SCAN+rVV10 by independent particles, moved to HSE06's gap, without excitons, local fields, phonons or spin–orbit coupling", "program": "dft", "known_error": "In our tests on 54 crystals with direct gaps over 1.2 eV, it missed the refractive index measured below the gap by 3% on average, while Abbe numbers were about a quarter too high, and absorption near the edge was often only half the measured."}, "notes": ["Local fields would lower the index and the absorption most for light polarised perpendicular to its layers. In our tests on four layered semiconductors, that index less the one within the layers was 0.2 to 0.6 too high, so a large birefringence may be half the real one, and a small one many times too small or of the wrong sign. If p, d or f levels of At form a band edge, spin–orbit coupling mixes them, which can brighten a weak or forbidden transition, though not one that parity forbids. r²SCAN+rVV10 misplaces the f levels of La, so the transitions from or to them are unreliable.", "The onsets share the error of HSE06's gap. We have no test against measurement on compounds of Po or At, and in our tests on 56 of Tl, Pb or Bi, HSE06 without spin–orbit coupling missed the measured gap by 0.5 eV on average, and was usually too wide.", "The remaining notes are on the crystal's structure and ground state.", "Nearly all the compounds of At from which the hull is built are copies of like elements' compounds, so a missing competing phase is likelier than usual.", "Spin–orbit coupling, left out unless a result names it, is strong in At. In our r²SCAN tests it raised four astatides' formation energies by 0.2 eV per At atom, lowered KAtF₄'s by as much, and narrowed the astatides' gaps by up to 0.9 eV.", "The gap in r²SCAN+rVV10 is typically 20 to 30% too narrow, by our tests.", "With spin–orbit coupling a gap in r²SCAN+rVV10 is usually too narrow, so it needn't be nearer the real one than the gap without."], "caution": "Some of these results are doubtful; see the notes after them.", "values": {"refractive_index_at_long_wavelengths": 2.3, "electronic_permittivity": 5.29, "refractive_index_at_589_nm": 2.42, "refractive_index_at_589_nm_by_polarisation": {"across c": 2.43, "along c": 2.4}, "birefringence_at_long_wavelengths": 0.026, "birefringence_at_589_nm": 0.033, "abbe_number": 14, "onset_of_direct_absorption_at_1_per_μm_eV": 3.7, "onset_above_band_gap_eV": 0.6, "onset_of_direct_absorption_at_10_per_μm_eV": 3.9, "direct_absorption_at_589_nm_per_μm": 0, "efficiency_of_an_ideal_solar_cell_0.5_μm_thick_by_direct_absorption_percent": 0.5}, "structure": {"cell": {"a": 4.731, "c": 33.71}, "sites": [["La", "6c", 0, 0, 0.1127], ["S", "6c", 0, 0, 0.1983], ["At", "6c", 0, 0, 0.3828]], "relaxed_in": "r²SCAN+rVV10", "starting_structure": "a guess, made by putting other elements into another crystal's structure, with its cell estimated from like compounds, by learned potentials and a fit to DFT's volumes"}, "ground_state": {"method": "r²SCAN+rVV10", "program": "dft", "energy_above_hull_meV_per_atom": 0, "magnetic_order": "none"}, "notes_on_the_results": {"notes": ["Every transition is moved up by 0.56 eV, which makes the least direct gap 3.61 eV, as in HSE06. The band gap in HSE06 is 3.11 eV, and without phonons nothing is absorbed between the two.", "The transition across r²SCAN+rVV10's least direct gap, at Γ, is weak: its Kane energy 2|p|²/m is 0.11 eV, as a mean over polarisations (0.00 across c and 0.32 along c). The first transition at that point whose mean Kane energy is 1 eV or more lies 0.07 eV higher.", "The polarisations' onsets lie close together: their spread, from where one reaches 1 per μm to where all do, is 0.08 eV.", "Up to 11 eV, the mean ε₂, smoothed by 0.1 eV, has peaks of 7.7 at 4.8 eV and 8.7 at 7.0 eV.", "Sunlight (AM1.5G) offers 1.3 mA/cm² above the band gap of 3.11 eV, of which a film 500 nm thick on a mirror, with no reflection at its front, absorbs 0.2 by direct transitions. With only the radiative loss of a perfect absorber with that gap, a film's efficiency would be 0.5%. With so indirect a gap a real film also absorbs with a phonon's help, as silicon does, and could be far more efficient.", "Spin–orbit coupling, which is left out, narrows the least direct gap by 0.52 eV, and may move the onsets by as much. A solar cell's efficiency could be far from this one."]}, "run_times": {"this_property": ["HSE06 single point with band energies (6 atoms, 49 k-points, bands at 5 k-points): 16 s on 16 vCPUs (AMD EPYC).", "r²SCAN+rVV10 single point with independent-particle optics, 2 runs (6 atoms, 100 k-points): 36 s (1 k-point for the optics, 40 empty bands) and 4.7 min (62 empty bands, k·p interpolation between the k-points) on 4 vCPUs (Intel Xeon).", "Together these used 26 vCPU-minutes."]}}